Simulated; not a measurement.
{"formula": "Sr3Ag7Al2", "space_group": "R-3m", "property": "plasma frequency and Fermi velocity", "method": {"name": "r²SCAN", "program": "The DFT code and BoltzTraP2 26.3.1", "known_error": "In our tests on 28 metals, its plasma frequencies missed the measured ones by 13% in the median and were mostly too high, most of all in the magnets Fe and FeSn, at 1.7 and 2.6 times the measured."}, "notes": ["BoltzTraP2 interpolated the bands from 1794 irreducible k-points. The sums over the Fermi surface are at 300 K, without spin–orbit coupling. The plasma frequency is Drude's, unscreened. All electrons are taken to have one mean free path λ, which isn't calculated. Correlations that make electrons heavier are left out."], "values": {"plasma_frequency_eV": 3.47, "rms_fermi_velocity_1e5_m_per_s": 4.79, "resistivity_times_mean_free_path_1e-16_ohm_m2": 22.2, "lowest_plasma_frequency_eV": 3.39, "highest_plasma_frequency_eV": 3.62, "resistivity_times_mean_free_path_along_best_axis_1e-16_ohm_m2": 21.7, "resistivity_times_mean_free_path_along_worst_axis_1e-16_ohm_m2": 22.5}, "structure": {"cell": {"a": 5.865, "c": 26.922}, "sites": [["Sr", "3a", 0, 0, 0], ["Sr", "6c", 0, 0, 0.1426], ["Ag", "3b", 0, 0, 0.5], ["Ag", "18h", 0.1657, 0.8343, 0.4112], ["Al", "6c", 0, 0, 0.3316]], "relaxed_in": "r²SCAN", "starting_structure": "a calculated one from the Alexandria database"}, "ground_state": {"method": "r²SCAN", "program": "dft", "energy_above_hull_meV_per_atom": 74, "magnetic_order": "none"}, "notes_on_the_results": {"notes": ["The plasma frequency is 3.39 eV in the ab plane and 3.62 along c, with a root mean square of 3.47. On their own k-mesh, these sums have 0.45 states per eV and atom at the Fermi level.", "The resistivity times λ is 22.5 × 10⁻¹⁶ Ω m² in the ab plane and 21.7 along c, with a harmonic mean of 22.2."]}, "run_times": {"this_property": ["r²SCAN single point with band energies (12 atoms, 196 k-points, bands at 40 k-points): 23 s on 4 vCPUs (Intel Xeon).", "r²SCAN single point with band energies, 9 runs (12 atoms, 196 k-points): from 21 s to 83 s (both of those: bands at 320 k-points) on 16 vCPUs, summing to 6.4 min.", "BoltzTraP2, band interpolation and Boltzmann transport, 5 runs (12 atoms, 7 bands): from 3 s (40 irreducible k-points) to 20 s (1,794 irreducible k-points) on 4 vCPUs (Intel Xeon), summing to 40 s.", "Together these used 1.8 vCPU-hours."]}}